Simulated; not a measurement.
{"formula": "La3GaP", "space_group": "C2/m", "property": "relaxed structure and formation energy", "method": {"name": "r²SCAN+rVV10", "program": "dft", "known_error": "On compounds with a large volume per atom in our tests, it missed measured formation enthalpies by 0.06 eV per atom and volumes by 1.7% on average. Its competing phases and elements may have used any of our builds. Put on one zero, their energies agreed within 0.13 meV per atom in nine of ten, but about one magnetic run in fifty ended in another state."}, "notes": ["A learned potential took the relaxation's first steps, and DFT finished it. No distortion of lower symmetry was looked for, except any that an order of spins or orbitals brings, so the crystal may be unstable against one.", "The hull is built from a list of measured and predicted phases of these elements, in the same method. Most of those were relaxed by a learned potential and then loosely by DFT, which in a few left the potential's cell as it was.", "The states at the Fermi level are averaged over about 0.1 eV.", "A label such as La1 counts that element's sites, in the structure's order.", "Our list of phases has no other structure of this formula, so none was compared.", "r²SCAN+rVV10 can give a metal moments that are too large, or that the real one lacks, and can choose the wrong order."], "caution": "Some of these results are doubtful; see the notes after them.", "structure": {"cell": {"a": 15.059, "b": 4.335, "c": 9.495, "beta": 95.07}, "sites": [["La", "4i", 0.0323, 0, 0.3026], ["La", "4i", 0.2322, 0, 0.6594], ["La", "4i", 0.3683, 0, 0.0398], ["Ga", "4i", 0.4137, 0, 0.454], ["P", "4i", 0.1954, 0, 0.1541]], "relaxed_in": "r²SCAN+rVV10", "before_relaxation": {"source": "a calculated one from the Alexandria database", "space_group": "C2/m", "cell": {"a": 15.385, "b": 4.39, "c": 9.195, "beta": 95.6}, "sites": [["La", "4i", 0.0387, 0, 0.3092], ["La", "4i", 0.2338, 0, 0.6552], ["La", "4i", 0.3634, 0, 0.0417], ["Ga", "4i", 0.4133, 0, 0.4364], ["P", "4i", 0.1945, 0, 0.155]]}}, "values": {"formation_energy_eV_per_atom": -0.943, "energy_above_hull_meV_per_atom": 87, "cohesive_energy_eV_per_atom": 4.8, "band_gap_eV": 0.0, "states_at_fermi_level_per_eV_per_atom": 0.72, "unenhanced_sommerfeld_coefficient_mJ_per_K2_per_mol_of_atoms": 1.69, "density_g_per_cm3": 5.57, "volume_Å3_per_atom": 30.87, "magnetic_order": "antiferromagnetic", "kind_of_order_is_decided_in_this_method": false, "net_moment_μB_per_formula_unit": 0.0, "dimensions_of_bonding": 3, "is_polar": false, "nearest_neighbours_Å": {"Ga–Ga": 2.67, "La–P": 2.91}, "neighbours": {"La1": "1 P at 2.94 Å, 4 Ga (2 at 3.22 and 2 at 3.23 Å) and 6 La at 3.96 to 4.14 Å", "La2": "2 P at 2.95 Å, 3 Ga (2 at 3.20 and 1 at 3.50 Å) and 8 La at 3.80 to 4.14 Å", "La3": "3 P (1 at 2.91 and 2 at 2.95 Å), 1 Ga at 3.93 Å and 8 La (5 at 3.99, 1 at 4.10 and 2 at 4.18 Å)", "Ga": "1 Ga at 2.67 Å and 7 La at 3.20 to 3.50 Å", "P": "6 La (1 at 2.91, 1 at 2.94 and 4 at 2.95 Å) [PLa₆ octahedron, angles 85 to 95°]"}, "lowest_mixture_of_other_formulas": [{"formula": "La6P5", "space_group": "C2/m", "share_of_atoms": 0.44, "formation_energy_eV_per_atom": -1.663, "structure_is_from": "Alexandria"}, {"formula": "La3Ga2", "space_group": "C2/c", "share_of_atoms": 0.4, "formation_energy_eV_per_atom": -0.59, "structure_is_by_analogy": true}, {"formula": "La3Ga", "space_group": "P2_1/c", "share_of_atoms": 0.16, "formation_energy_eV_per_atom": -0.387, "structure_is_from": "our own calculations"}], "energy_above_that_mixture_meV_per_atom": 87}, "notes_on_the_results": {"notes": ["Through its 1 P, La1 shares corners with 5 La (La–P–La 90 to 173°). Through its 2 P, La2 shares an edge with 1 La, and corners with 8 La (La–P–La 86 to 177°). Through its 3 P, La3 shares edges with 3 La, and corners with 9 La (La–P–La 86 to 177°). That count leaves out Ga.", "The formation energy is relative to double hcp La, α-Ga and black P (measured enthalpies usually start from red P or else from white P, which lies higher).", "The magnetic order is undecided, since the lowest states are too close to rank with confidence."]}, "run_times": {"relaxation_and_ground_state": ["The learned potential PET-MAD, first guess at the structure, which DFT may not use (10 atoms): 15 s on 4 vCPUs (Intel Xeon).", "r²SCAN+rVV10 single point, 2 runs (10 atoms): 17 s (108 k-points, light settings) and 24 s (36 k-points, spin-polarised) on 4 vCPUs (Intel Xeon).", "r²SCAN+rVV10 single point, 30 runs (spin-polarised): from 8 s (10 atoms, 108 k-points, light settings) to 89 s (20 atoms, 64 k-points, light settings) on 16 vCPUs, summing to 15 min.", "r²SCAN+rVV10 relaxation, 2 runs (spin-polarised): 32 s (10 atoms, 120 k-points, 6 steps) and 99 s (20 atoms, 72 k-points, 7 steps) on 16 vCPUs (Intel Xeon).", "r²SCAN+rVV10 single point with band energies (20 atoms, 162 k-points, bands at 135 k-points, spin-polarised): 4.0 min on 16 vCPUs (Intel Xeon).", "Together these used 5.8 vCPU-hours."]}}